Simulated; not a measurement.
{"formula": "Bi2NiGaO6", "space_group": "R3", "property": "electronic permittivity and Born charges", "method": {"name": "HSE06 perturbation theory, with the ions held, on the structure from r²SCAN+U (U = 2.4 eV on Ni), in its magnetic order and averaged over that order's domains", "program": "dft", "known_error": "In our tests of HSE06 on 15 magnetic insulators, beside four in which it gave no value or didn't finish, the electronic permittivity was typically 6% from the measured one, and no crystal's mean error was much over 10%, except in two compounds of Eu, whose values were 20 and 51% too high."}, "notes": ["The indices and the reflectance, at normal incidence, hold well below the gap and above the vibrations, and the polarisability is by Clausius and Mossotti's relation. A single permittivity is a mean over directions, and the single index and the reflectance follow from the mean electronic permittivity. The principal indices are listed lowest first, and the birefringence is their spread.", "Tensors have x along a and y in the plane of a and b, and a Born tensor is that of the atom at its site's listed position, with a row for each direction of the field. An element's sites are numbered in the structure's order.", "The structure's stability wasn't tested in HSE06.", "The values leave out spin–orbit coupling.", "The remaining notes are on the crystal's structure and ground state.", "In our tests on oxides of divalent Mn or Ni, the gap in r²SCAN with a U was mostly too narrow, by up to 1.8 eV.", "r²SCAN+U can choose the wrong magnetic order, or give one to a crystal that really has none."], "caution": "Some of these results are doubtful; see the notes after them.", "values": {"electronic_permittivity": 7.23, "refractive_index": 2.69, "principal_refractive_indices": [2.474, 2.791, 2.791], "birefringence": 0.317, "reflectance_below_the_gap": 0.21, "electronic_polarisability_Å3_per_formula_unit": 19.7, "electronic_permittivity_tensor": [[7.79, 0, 0], [0, 7.79, 0], [0, 0, 6.12]], "born_charges_e": [{"site": "Bi1", "mean": 4.83, "tensor": [[4.86, 0.65, 0], [-0.65, 4.86, 0], [0, 0, 4.77]]}, {"site": "Bi2", "mean": 5.12, "tensor": [[5.28, -1.12, 0], [1.12, 5.28, 0], [0, 0, 4.8]]}, {"site": "Ni", "mean": 2.1, "tensor": [[2.14, 0.42, 0], [-0.42, 2.14, 0], [0, 0, 2.03]]}, {"site": "Ga", "mean": 3.28, "tensor": [[3.54, -1.09, 0], [1.09, 3.54, 0], [0, 0, 2.75]]}, {"site": "O1", "mean": -2.53, "tensor": [[-3.21, 0.37, 0.54], [-0.46, -1.98, 0.45], [0.44, 0.39, -2.42]]}, {"site": "O2", "mean": -2.58, "tensor": [[-2.83, -0.28, 0.48], [-0.21, -2.54, -0.23], [0.86, 0.02, -2.37]]}]}, "structure": {"cell": {"a": 5.507, "c": 13.96}, "sites": [["Bi", "3a", 0, 0, 0], ["Bi", "3a", 0, 0, 0.4935], ["Ni", "3a", 0, 0, 0.216], ["Ga", "3a", 0, 0, 0.7169], ["O", "9b", 0.0813, 0.7203, 0.2852], ["O", "9b", 0.0963, 0.3469, 0.7818]], "relaxed_in": "r²SCAN+U (U = 2.4 eV on Ni)", "starting_structure": "a calculated one from the Alexandria database"}, "ground_state": {"method": "r²SCAN+U", "program": "dft", "energy_above_hull_meV_per_atom": 91, "magnetic_order": "antiferromagnetic", "kind_of_order_is_decided_in_this_method": false}, "notes_on_the_results": {"notes": ["Where the gap without exact exchange is narrow or closed, as it is here, HSE06's electronic permittivity can be far off. In our test on PbS, as HSE06 relaxed it, it was 24% too low.", "The remaining notes are on the crystal's structure and ground state.", "The magnetic order is undecided, since the states that were compared may fill their orbitals differently."]}, "run_times": {"this_property": ["HSE06 single point (20 atoms, 32 k-points, spin-polarised): 4.8 min on 16 vCPUs (AMD EPYC).", "HSE06 DFPT permittivity and Born charges with their ground state (20 atoms, 32 k-points, further k-points of its own for the field's response, spin-polarised): 23 min on 32 vCPUs (Intel Xeon).", "Together these used 13 vCPU-hours."]}}